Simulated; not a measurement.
{"formula": "CsVOCl4", "space_group": "C2", "property": "relaxed structure and formation energy", "method": {"name": "r²SCAN+rVV10", "program": "dft"}, "notes": ["A learned potential took the relaxation's first steps, and DFT finished it. No distortion of lower symmetry was looked for, except any that an order of spins or orbitals brings, so the crystal may be unstable against one.", "The hull is built from a list of measured and predicted phases of these elements, in the same method. Most of those were relaxed by a learned potential and then loosely by DFT, which in a few left the potential's cell as it was.", "In our tests the cohesive energies of 22 transition metals missed by 0.4 eV per atom on average, and a compound carries its elements' errors in proportion.", "A label such as Cl1 counts that element's sites, in the structure's order.", "The formation energy is relative to bcc Cs, bcc V, O₂ molecules and Cl₂ molecules.", "Our list of phases has no other structure of this formula, so none was compared.", "The gap of a halide in r²SCAN+rVV10 is typically 25 to 35% too narrow, by our tests."], "values": {"formation_energy_eV_per_atom": -1.926, "energy_above_hull_meV_per_atom": 0, "cohesive_energy_eV_per_atom": 3.9, "band_gap_eV": 1.45, "gap_is_direct": true, "least_direct_gap_eV": 1.45, "density_g_per_cm3": 3.1, "volume_Å3_per_atom": 26.12, "magnetic_order": "none", "dimensions_of_bonding": 3, "is_polar": true, "nearest_neighbours_Å": {"V–O": 1.57, "V–Cl": 2.25, "Cs–Cl": 3.49}, "neighbours": {"Cs": "10 Cl at 3.49 to 3.58 Å and 2 O at 3.51 Å [CsCl₁₀O₂ cuboctahedron]", "V": "1 O at 1.57 Å and 4 Cl (2 at 2.25 and 2 at 2.29 Å) [VOCl₄ square pyramid]", "O": "1 V at 1.57 Å and 2 Cs at 3.51 Å", "Cl1": "1 V at 2.25 Å and 2 Cs at 3.49 and 3.57 Å", "Cl2": "1 V at 2.29 Å and 3 Cs (1 at 3.54 and 2 at 3.58 Å)"}, "lowest_mixture_of_other_formulas": [{"formula": "Cs2VCl6", "space_group": "Fm-3m", "share_of_atoms": 0.514, "formation_energy_eV_per_atom": -1.984, "structure_is_from": "the Materials Project"}, {"formula": "VOCl3", "space_group": "P-42_1m", "share_of_atoms": 0.238, "formation_energy_eV_per_atom": -1.694, "structure_is_by_analogy": true}, {"formula": "V2O5", "space_group": "P4/n", "share_of_atoms": 0.133, "formation_energy_eV_per_atom": -2.507, "structure_is_from": "our own calculations"}, {"formula": "CsCl3", "space_group": "Pnma", "share_of_atoms": 0.114, "formation_energy_eV_per_atom": -1.332, "structure_is_by_analogy": true}], "energy_above_that_mixture_meV_per_atom": -16}, "structure": {"cell": {"a": 10.985, "b": 5.092, "c": 6.947, "beta": 109.75}, "sites": [["Cs", "2a", 0, 0, 0], ["V", "2b", 0, 0.406, 0.5], ["O", "2b", 0, 0.0984, 0.5], ["Cl", "4c", 0.1478, 0.5106, 0.3545], ["Cl", "4c", 0.154, 0.5054, 0.8073]], "relaxed_in": "r²SCAN+rVV10", "before_relaxation": {"source": "a calculated one from the Alexandria database", "space_group": "C2", "cell": {"a": 11.958, "b": 5.587, "c": 7.098, "beta": 113.8}, "sites": [["Cs", "2a", 0, 0, 0], ["V", "2b", 0, 0.4151, 0.5], ["O", "2b", 0, 0.1271, 0.5], ["Cl", "4c", 0.1364, 0.5115, 0.3629], ["Cl", "4c", 0.1502, 0.5099, 0.816]]}}, "notes_on_the_results": {"notes": ["The V₂O₅ in the mixture lies 13 meV per atom below a measured form, which is in space group Pmmn (COD 2020756).", "No moments survive from a start with parallel spins.", "The band gap is direct, at the zone-boundary point k = (1, 0, 0). The valence bands are as high at a point near k = (0.75, 0.03, 0), to within 0.01 eV. Here k is in the reciprocal axes of the conventional cell."], "on_the_method": {"known_error": "On compounds with a large volume per atom in our tests, it missed measured formation enthalpies by 0.06 eV per atom and volumes by 1.7% on average. Its competing phases and elements may have used any of our builds. Put on one zero, their energies agreed within 0.13 meV per atom in nine of ten, but about one magnetic run in fifty ended in another state."}}, "run_times": {"relaxation_and_ground_state": ["The learned potential PET-OMat, first guess at the structure, which DFT may not use (7 atoms): 8 s on 4 vCPUs (Intel Xeon).", "r²SCAN+rVV10 single point, 2 runs (7 atoms): 13 s (48 k-points, spin-polarised) and 17 s (240 k-points) on 4 vCPUs (Intel Xeon).", "r²SCAN+rVV10 relaxation, 2 runs (7 atoms): 9 s (60 k-points, 2 steps) and 27 s (48 k-points, 8 steps) on 4 vCPUs.", "r²SCAN+rVV10 single point with band energies, 2 runs (7 atoms, 60 k-points): 15 s (bands at 86 k-points) and 15 s (bands at 20 k-points) on 4 vCPUs.", "Together these used 6.9 vCPU-minutes."]}}